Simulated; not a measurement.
{"formula": "Cd3(AsO4)2", "space_group": "P2_1/c", "property": "band gap", "method": {"name": "HSE06, without phonons or spin–orbit coupling, but for the values that name the coupling", "program": "dft", "known_error": "In our tests on 31 oxides and halides of Zn, Cd, Ga, In, Ge, Sn or Sb, HSE06's gap was nearly always narrower than the measured one, by 0.55 eV on average."}, "notes": ["HSE06's band edges were sought on its k-mesh, at points where the ground state's bands lie at or near their edges, and where its own levels pointed to a narrower gap. So a place that symmetry doesn't fix is usually taken from those bands, and is only rough.", "Coordinates of k are in the reciprocal axes of the conventional cell."], "values": {"band_gap_eV": 3.5, "gap_type": "indirect", "valence_top_at": "near k = (0.42, 0.06, −0.5)", "conduction_bottom_at": "Γ", "least_direct_gap_eV": 3.69, "least_direct_gap_at": "Γ", "band_gap_with_spin_orbit_eV": 3.49}, "structure": {"cell": {"a": 9.283, "b": 12.048, "c": 6.634, "beta": 98.36}, "sites": [["Cd", "4e", 0.0513, 0.1165, 0.1557], ["Cd", "4e", 0.2817, 0.0809, 0.666], ["Cd", "4e", 0.356, 0.692, 0.6305], ["As", "4e", 0.082, 0.6366, 0.8922], ["As", "4e", 0.3931, 0.0877, 0.187], ["O", "4e", 0.0764, 0.2043, 0.5972], ["O", "4e", 0.0787, 0.5669, 0.6697], ["O", "4e", 0.1204, 0.5624, 0.1089], ["O", "4e", 0.2115, 0.7345, 0.8759], ["O", "4e", 0.2644, 0.0761, 0.9812], ["O", "4e", 0.2921, 0.1341, 0.3617], ["O", "4e", 0.47, 0.5383, 0.7518], ["O", "4e", 0.477, 0.6813, 0.3457]], "relaxed_in": "r²SCAN", "starting_structure": "a measured one from the Crystallography Open Database"}, "ground_state": {"method": "r²SCAN", "program": "dft", "energy_above_hull_meV_per_atom": 0, "band_gap_eV": 2.39, "magnetic_order": "none"}, "notes_on_the_results": {"notes": ["The gap with spin–orbit coupling is HSE06's, less the 0.01 eV that the coupling takes from the gap in r²SCAN on this structure."]}, "run_times": {"this_property": ["HSE06 single point with band energies (52 atoms, 12 k-points, bands at 7 k-points): 68 s on 32 vCPUs (AMD EPYC).", "r²SCAN+SOC single point with band energies (52 atoms, 12 k-points, with a search for the band edges over many further k-points): 63 s on 16 vCPUs (AMD EPYC).", "Together these used 53 vCPU-minutes.", "Of these, the runs added for a study of the band edges with spin–orbit coupling (methods run: r²SCAN+SOC) used 17 vCPU-minutes.", "A calculation may also rest on runs that weren't added for it."]}}